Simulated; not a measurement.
{"formula": "Ge2ON2", "space_group": "Cmc2_1", "property": "vacancy", "of": {"defect": "N vacancy", "charge": 0}, "method": {"name": "r²SCAN supercell, relaxed in a fixed cell", "program": "our DFT code", "known_error": "In 25 pure metals the vacancy's energy was 0.3 eV from the measured one on average and up to 1.1 eV off, and five vacancies other than O's in compounds with a gap were 0.2 to 1.1 eV too low; no alloy or metallic compound was checked, and of magnetic compounds only two oxides, whose O vacancies were 0.3 and 0.9 eV too high."}, "notes": ["It is in a supercell of 80 atoms that repeats every 11.0 Å.", "In the compound the chemical potential of N is at most its element's, and wherever it is lower, the vacancy costs less by as much.", "Only the neutral defect was calculated, though in a crystal with a gap a charged one may cost less.", "The remaining notes are on the crystal's structure and ground state.", "The gap in r²SCAN is typically 20 to 30% too narrow, by our tests."], "caution": "The crystal's structure or ground state is in some doubt; see the notes after the results.", "values": {"formation_energy_with_its_atom_put_in_its_element_eV": 3.12, "the_same_with_no_atom_moved_eV": 3.68, "element_as": "N₂ molecules", "change_of_net_moment_muB": 1.0}, "structure": {"cell": {"a": 9.33, "b": 5.775, "c": 5.124}, "sites": [["Ge", "8b", 0.1751, 0.1542, 0], ["O", "4a", 0, 0.2404, 0.0817], ["N", "8b", 0.2083, 0.1283, 0.6508]], "relaxed_in": "r²SCAN", "starting_structure": "a measured one from the Crystallography Open Database"}, "ground_state": {"method": "r²SCAN", "program": "our DFT code", "energy_above_hull_meV_per_atom": 4, "magnetic_order": "none"}, "notes_on_the_results": {"notes": ["Relaxing moves the nearest atoms: 3 Ge by between 0.23 Å inwards and 0.05 Å outwards. The only distance that shortens by 0.4 Å or more, to under 3.6 Å, is Ge–Ge, from 3.12 to 2.68 Å.", "The crystal's gap in r²SCAN is 3.39 eV, and the vacancy leaves 1.0 electrons in it, about 1.4 eV above the valence band, and 1.0 empty states in it, about 2.5 eV above the valence band. Further empty levels lie down to about 0.2 eV under the conduction band.", "A learned potential (PET-OMat) gave DFT its first guess, and found no other low minimum by pushing the atoms around this vacancy. From the undistorted crystal, DFT reached the same energy.", "The remaining notes are on the crystal's structure and ground state.", "Only estimates put some other structures of this formula higher, so one may still be lower. They rest partly on a stored DFT result in VASP's r²SCAN, shifted by a fit to the scale of our DFT code's r²SCAN, and partly on structures that a learned potential relaxed, and DFT didn't."]}, "run_times": {"this_property": ["The learned potential PET-OMat, relaxations of a supercell with a vacancy (79 atoms, 1 defect position): 65 s on 16 vCPUs (AMD EPYC).", "Our DFT code, r²SCAN relaxation in a fixed cell, 4 runs (4 k-points): from 13 s (80 atoms, 6 steps) to 63 s (79 atoms, spin-polarised, 6 steps) on 16 vCPUs, summing to 2.5 min.", "Our DFT code, r²SCAN relaxation in a fixed cell (79 atoms, 4 k-points, spin-polarised, 7 steps): 6 s on one H100 GPU.", "Our DFT code, r²SCAN single point, 4 runs (79 atoms, spin-polarised): from 12 s (4 k-points) to 99 s (16 k-points) on 16 vCPUs, summing to 3.3 min.", "Our DFT code, r²SCAN single point, 4 runs: from 4 s (10 atoms, 32 k-points) to 2.3 min (79 atoms, 4 k-points, spin-polarised) on 4 vCPUs (Intel Xeon), summing to 4.1 min.", "Together these used 2.1 vCPU-hours and 6 s of an H100.", "Its runs, timed or not, include those on the perfect crystal, but not any shared ones behind its element's energy."]}}